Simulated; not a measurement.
{"formula": "InTiSe2", "space_group": "R-3m", "property": "optical response and colour of a metal", "method": {"name": "r²SCAN", "program": "dft", "known_error": "In our tests on 21 metals, its reflectance near 633 nm missed the measured one by 4 percentage points in the median, but by 19 to 28 in copper, TiN and AuAl₂, and in an earlier test by 38 in VN."}, "notes": ["The spectrum is that of independent particles, without local fields or spin–orbit coupling. The free electrons' damping isn't calculated, but taken as 0.1 eV. The transitions between bands are smeared by 0.1 eV, and their lifetimes, which would smooth peaks and dips, are left out.", "These are the figures of the magnetic order that is given, and can change much with that order. The plasma energy and colour can be far off if the moments are false.", "The lowest plasmon is taken as the first energy at which ε₁ rises through zero with an ε₂ under 2, or under 5 if that zero is sharp. The strongest peak of energy loss can lie far higher."], "caution": "The crystal's structure or ground state is in some doubt; see the notes after the results.", "structure": {"cell": {"a": 3.523, "c": 27.404}, "sites": [["In", "3a", 0, 0, 0], ["Ti", "3b", 0, 0, 0.5], ["Se", "6c", 0, 0, 0.1106]], "relaxed_in": "r²SCAN", "starting_structure": "a calculated one from the Alexandria database"}, "values": {"unscreened_plasma_energy_of_free_electrons_eV": 4.18, "least_unscreened_plasma_energy_over_polarisations_eV": 2.15, "polarisation_of_plasmon_and_onset": "across c", "lowest_plasmon_eV": 7.07, "interband_onset_eV": null, "reflectance_percent": {"450 nm": 29, "550 nm": 51, "633 nm": 55, "650 nm": 55}, "permittivity_at_633_nm": {"ε1": -2.0, "ε2": 8.9}, "dip_in_reflectance": {"wavelength_nm": 440, "reflectance_percent": 27}, "interband_ε2": {"0.5 eV": 29, "0.75 eV": 40, "1 eV": 18, "1.25 eV": 14, "1.5 eV": 13, "2 eV": 8.4, "3 eV": 5.9, "5 eV": 8.7}, "plasmonic_quality_−ε1/ε2_at_633_nm": 0.23, "colour_CIELAB": {"L*": 77, "a*": -4, "b*": 22, "C*": 23}, "sunlight_absorbed_by_an_opaque_piece_percent": 46, "daylight_through_a_10_nm_film_percent": 44, "width_of_hyperbolic_range_eV": 0.2, "absorption_of_a_small_sphere_in_water_um2_per_um3": {"400 to 700 nm": 28, "700 to 1350 nm": 5.4}, "mean_interband_ε2_from_800_to_2500_nm": 22}, "ground_state": {"method": "r²SCAN", "program": "dft", "energy_above_hull_meV_per_atom": 47, "magnetic_order": "ferromagnetic", "kind_of_order_is_decided_in_this_method": false}, "notes_on_the_results": {"notes": ["A reflectance is a flat surface's at normal incidence, and the colour is that of its mirror reflection in daylight. They and ε are means over polarisations. The film is free-standing, and the sunlight is AM1.5G. The sphere is far smaller than the wavelength, and a value for a range is a mean over photon energy. The dip is the lowest clear local minimum from 390 to 750 nm, and its place is only rough.", "The crystal is so anisotropic that the film is calculated from the whole tensor of ε, and not from its mean. The film's value is the daylight that passes through flat grains which are much wider than the wavelength, averaged over all their orientations, for unpolarised light that falls face on. A single crystal 10 nm thick would pass 41 to 51%, depending on its orientation. A film whose grains are far smaller than its thickness would pass 44%, by Bruggeman's effective medium. We haven't tested either model of the grains against a measured film, and grains of a size between them can give a value outside both.", "The free electrons' plasma energy is 4.18 eV (4.9 across c and 2.1 along c). The plasmon is given for light polarised across c, where the crystal conducts best. That polarisation's ε₁ first rises through zero at 2.76 eV, but with an ε₂ of 3.9 that is too damped to count as a plasmon. With such a loss a zero counts only if its width is under a fifth of its energy, and this one's width is 0.63 eV. The lowest zero that is sharp, or has little loss, is the plasmon at 7.07 eV. By axis, the lowest plasmons are: 7.07 eV (a zero at 2.76 eV is too damped) across c and none under 8 eV (a zero at 0.54 eV is too damped) along c.", "Up to 8 eV, the mean ε₂ of the transitions between bands has local peaks of 40 at 0.7 eV and 9.9 at 4.2 eV. For light polarised across c, the ε₂ of the transitions between bands is already over 1 at 0.3 eV, the lowest energy that is looked at, so no onset is given. A clear window, in which it stays under 1 just above the plasmon, is looked for only where the plasmon lies under 5 eV.", "At 633 nm, by axis, ε is −8.0 + 8.8i across c and 9.9 + 9.2i along c. Depending on the polarisation, it reflects 64% across c and 36% along c, a contrast of 29 points by the unrounded values.", "Between 0.5 and 5 eV, a small sphere of it in water absorbs with its most prominent peak at 2.56 eV, where its cross-section for each volume is 45 μm² per μm³ and ε is −2.3 + 4.2i for the polarisation that absorbs most. By 5 eV that cross-section has risen further, to 61. The sphere's plasmon needs ε₁ near −3.5 and a small ε₂.", "From 0.91 eV to 1.11 eV the crystal is hyperbolic: ε₁ is negative for one polarisation and positive for another, and in both larger in size than ε₂. The loss matters least at 1.00 eV, where ε is −30 + 27i across c and 9.3 + 5.1i along c. Its lower end is set by the negative ε₁, and just beyond it ε is −38 + 39i across c. Its upper end is set by the negative ε₁, and just beyond it ε is −22 + 22i across c.", "The remaining notes are on the crystal's structure and ground state.", "The magnetic order is undecided, since the lowest states are too close to rank with confidence. DFT often gives a metal weak moments that the real one lacks, so this one's may not be real."]}, "run_times": {"this_property": ["r²SCAN single point with independent-particle optics (4 atoms, 2,700 k-points, 63 bands, k·p interpolation between the k-points, spin-polarised): 54 s on 16 vCPUs (AMD EPYC)."]}}